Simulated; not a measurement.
{"formula": "Nb2MnPd", "space_group": "P4/mmm", "property": "plasma frequency and Fermi velocity", "method": {"name": "r²SCAN", "program": "The DFT code and BoltzTraP2 26.3.1", "known_error": "In our tests on 28 metals, its plasma frequencies missed the measured ones by 13% in the median and were mostly too high, most of all in the magnets Fe and FeSn, at 1.7 and 2.6 times the measured."}, "notes": ["BoltzTraP2 interpolated the bands from 1020 irreducible k-points. The sums over the Fermi surface are at 300 K, without spin–orbit coupling. The plasma frequency is Drude's, unscreened. All electrons are taken to have one mean free path λ, which isn't calculated. Correlations that make electrons heavier are left out.", "These are the figures of the magnetic order that is given, and can change much with that order.", "The remaining notes are on the crystal's structure and ground state.", "r²SCAN can give a metal moments that are too large, or that the real one lacks, and can choose the wrong order."], "values": {"plasma_frequency_eV": 4.32, "rms_fermi_velocity_1e5_m_per_s": 5.13, "resistivity_times_mean_free_path_1e-16_ohm_m2": 14.1, "lowest_plasma_frequency_eV": 2.14, "highest_plasma_frequency_eV": 5.08, "resistivity_times_mean_free_path_along_best_axis_1e-16_ohm_m2": 10.3, "resistivity_times_mean_free_path_along_worst_axis_1e-16_ohm_m2": 56.8}, "structure": {"cell": {"a": 2.829, "c": 8.057}, "sites": [["Nb", "2g", 0, 0, 0.2449], ["Mn", "1c", 0.5, 0.5, 0], ["Pd", "1d", 0.5, 0.5, 0.5]], "relaxed_in": "r²SCAN", "starting_structure": "a calculated one from the Alexandria database"}, "ground_state": {"method": "r²SCAN", "program": "dft", "energy_above_hull_meV_per_atom": 129, "magnetic_order": "antiferromagnetic"}, "notes_on_the_results": {"notes": ["The plasma frequency is 5.08 eV in the ab plane and 2.14 along c, with a root mean square of 4.32. On their own k-mesh, these sums have 0.44 states per eV and atom at the Fermi level.", "The resistivity times λ is 10.3 × 10⁻¹⁶ Ω m² in the ab plane and 56.8 along c, with a harmonic mean of 14.1."]}, "run_times": {"this_property": ["r²SCAN single point with band energies, 8 runs (8 atoms, 676 k-points, spin-polarised): from 13 s (bands at 70 k-points) to 33 s (bands at 510 k-points) on 16 vCPUs (AMD EPYC), summing to 3.0 min.", "BoltzTraP2, band interpolation and Boltzmann transport, 4 runs (8 atoms, 16 bands): from 8 s (70 irreducible k-points) to 19 s (1,020 irreducible k-points) on 4 vCPUs (AMD EPYC), summing to 46 s.", "Together these used 51 vCPU-minutes."]}}